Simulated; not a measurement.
{"formula": "PtCu14Au", "space_group": "Amm2", "property": "Bader charges", "method": {"name": "r²SCAN, with Bader's analysis of the density", "program": "our DFT code", "known_error": "In our tests on over 100 crystals, our DFT code's and VASP's mean charges of an element differed by 0.01 e in the median, and by about 0.3 e at most, in perchlorates, where our DFT code's match a calculation with all the electrons."}, "notes": ["Sites are numbered by element in the order of the structure's list, and are given only where an element's atoms differ by 0.05 e or more.", "A Bader charge is not an oxidation state: in a salt it's usually smaller, and in an alloy it also counts how the atoms share the space.", "Our own script averages the atoms' charges, and gives any maximum of the density on a bond between two like atoms of a non-metal or metalloid to those atoms.", "Electrons between the atoms, as in an electride, count as an atom's unless the density has a maximum there.", "The values leave out spin–orbit coupling."], "structure": {"cell": {"a": 8.375, "b": 5.29, "c": 8.82}, "sites": [["Pt", "2a", 0, 0, 0], ["Cu", "2b", 0.5, 0, 0.1558], ["Cu", "2b", 0.5, 0, 0.6554], ["Cu", "4c", 0.255, 0, 0.8256], ["Cu", "4c", 0.2574, 0, 0.3246], ["Cu", "4d", 0, 0.2497, 0.2495], ["Cu", "4e", 0.5, 0.2497, 0.9037], ["Cu", "8f", 0.2609, 0.2477, 0.0787], ["Au", "2a", 0, 0, 0.5]], "relaxed_in": "r²SCAN", "starting_structure": "a calculated one from the Alexandria database"}, "values": {"mean_charges_e": {"Pt": -0.62, "Cu": 0.08, "Au": -0.45}, "charges_of_unlike_sites_e": {"Cu1": 0.01, "Cu2": 0.0, "Cu3": 0.06, "Cu4": 0.06, "Cu5": 0.2, "Cu6": 0.01, "Cu7": 0.1}, "mean_basin_volumes_Å3": {"Pt": 17.1, "Cu": 11.5, "Au": 16.8}}, "ground_state": {"method": "r²SCAN", "program": "our DFT code", "energy_above_hull_meV_per_atom": 41, "magnetic_order": "none"}, "run_times": {"this_property": ["Our DFT code, r²SCAN single point with Bader charges (16 atoms, 1,080 k-points): 3.1 min on 16 vCPUs (Intel Xeon)."]}}